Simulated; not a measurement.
{"formula": "Ag3TaS4", "space_group": "P-43m", "property": "point defect", "of": {"defect": "Ta on Ag's site"}, "method": {"name": "r²SCAN+rVV10 supercell at one k-point, searched from several starting structures in PBEsol, corrected for its size, and set against HSE06's band edges", "program": "VASP 6.6.1, with our DFT code for the band edges and the permittivity, our DFT code for the search for higher spins, and pydefect 0.10.1 for the correction"}, "notes": ["Charges from +4 to −2 were calculated, in a supercell of 48 atoms whose images lie 10.4 Å apart. There, at one mean-value k-point, away from Γ, VASP relaxed 26 defect structures with PBEsol, and then, with r²SCAN+rVV10, the best at each charge that the defect held. A relaxation stops, often at its first step in the second functional, once it is predicted to gain under 4 meV more in the first or 8 meV in the second, and that gain is counted. One that runs out of steps may have up to 50 meV left. The size correction (after Kumagai and Oba) uses a static permittivity of 4.9.", "Where Ta has a partly filled d or f shell, its levels are less sure, since r²SCAN misplaces such a shell.", "The remaining notes are on the crystal's structure and ground state.", "r²SCAN+rVV10 puts Cu's and Ag's filled d levels too high, so such a compound's gap is typically 0.6 to 1.1 eV too narrow, and can close."], "caution": "Some of these results are doubtful; see the notes after them.", "structure": {"cell": {"a": 6.015}, "sites": [["Ag", "3c", 0, 0.5, 0.5], ["Ta", "1b", 0.5, 0.5, 0.5], ["S", "4e", 0.2762, 0.2762, 0.2762]], "relaxed_in": "r²SCAN+rVV10", "starting_structure": "a calculated one, made by putting other elements into a structure from the Materials Project or the Crystallography Open Database and relaxing it with the learned potential PET-OMat"}, "values": {"host_band_gap_eV": 2.78, "stable_charges": [1, 0, -1], "further_charges_may_be_stable": true, "transition_levels": [{"charges": "+1/0", "above_valence_band_eV": 1.06, "below_conduction_band_eV": 1.72}, {"charges": "0/-1", "above_valence_band_eV": 2.5, "below_conduction_band_eV": 0.27}], "formation_energy_with_fermi_level_at_valence_band_top_eV": {"+1": 2.49, "0": 3.55, "-1": 6.06, "-2": 9.42}, "formation_energy_with_fermi_level_in_mid_gap_eV": 3.55, "growth_for_these_energies": {"favours_the_defect": "most", "chemical_potentials_from_elements_at_0_K_eV": {"Ta": -3.11, "Ag": 0.0}, "in_equilibrium_with": ["the phases into which the crystal would decompose, in its place", "elemental Ag", "solid Ag₂S from the Materials Project", "solid AgTaS₃ from the Materials Project"]}, "opposite_growth": {"chemical_potentials_from_elements_at_0_K_eV": {"Ta": -3.72, "Ag": -0.12}, "in_equilibrium_with": ["the phases into which the crystal would decompose, in its place", "solid Ag₂S from the Materials Project", "solid AgTaS₃ from the Materials Project", "solid AgS₂ (structure by analogy)"], "adds_to_formation_energy_eV": 0.49}, "unpaired_electrons": {"+1": 1, "0": 0, "-1": 1}, "capture_of_a_carrier": {"charge_before": 1, "captures": "electron", "zero_phonon_line_eV": 1.72, "relaxation_energy_eV": 0.08, "mean_phonon_energy_meV": null, "huang_rhys_factor": null, "classical_barrier_to_nonradiative_capture_eV": null, "emission_peak_if_radiative_eV": 1.63, "emission_width_at_300_K_eV": 0.16}}, "ground_state": {"method": "r²SCAN+rVV10", "program": "our DFT code", "energy_above_hull_meV_per_atom": 34, "magnetic_order": "none"}, "notes_on_the_results": {"notes": ["Aligned by the mean electrostatic potential, HSE06's valence-band top lies 0.41 eV below r²SCAN+rVV10's, and its conduction-band bottom 0.36 eV above r²SCAN+rVV10's, whose gap is 2.01 eV with the supercell's settings. These values leave out spin–orbit coupling, which narrows the ground state's gap by 0.05 eV. Unless it is said below, a deep level stays put while those edges move, so its depth changes by that edge's shift.", "At a charge of +1, with one unpaired electron and 81% of the atoms' spin on three Ta, it has 4 S at 2.36 Å and 2 Ta at 3.02 Å, where Ag had 4 S at 2.53 Å and 2 Ta at 3.01 Å. At a charge of 0, it has 4 S at 2.35 Å and 2 Ta at 3.00 Å, where Ag had 4 S at 2.53 Å and 2 Ta at 3.01 Å. At a charge of −1, with one unpaired electron and 45% of the atoms' spin on one Ta, it has 4 S at 2.35 Å and 2 Ta at 3.02 Å, where Ag had 4 S at 2.53 Å and 2 Ta at 3.01 Å.", "These energies put the crystal 34 meV per atom above its competing phases of other formulas, so it is taken as level with them, which narrows the chemical potentials' range or fixes them.", "Where a closed shell's last filled and first empty orbitals lay close in energy and were at least partly localised, our DFT code relaxed it in r²SCAN+rVV10 both without spin and as a triplet. For the charge of 0, where they lay 0.87 eV apart, the triplet lies 0.47 eV higher than the closed shell. For the charge of −2, where they lay 0.09 eV apart, the triplet puts an electron into the conduction band, and so isn't counted as a state of the defect; its total energy is 0.04 eV lower than the closed shell's. With the true, wider gap the defect might hold such a triplet, so the spin at −2 is unsure in r²SCAN+rVV10. No state with opposed spins and no net moment was sought.", "At a charge of +1 the defect can capture an electron from the conduction-band bottom, which frees 1.72 eV. The atoms then move, by 3.8 amu^½ Å in mass-weighted distance, and give 0.08 eV to phonons, so the emission peaks at 1.63 eV. Of that relaxation, 0.02 eV is the correction for the cell's size, mostly for the ions' polarisation beyond it. The motion and its forces are only those within the cell. They relax too little within the cell for the phonons' energy to be told from noise, but by a classical estimate the band is 0.16 eV wide at half its height at 300 K. As it came, that energy is 20 meV, for a Huang–Rhys factor of 4.2, which is only for information. The two states' parabolas cross 7.9 eV up, which is the classical barrier to capture without light. Any error in HSE06's gap passes into these energies. This isn't the light of a transition within Ta's own d or f shells, which wasn't calculated. With so little relaxation the barrier can't be told from noise either. In our tests in GaN, this method's emission peaks were 0.15 to 0.9 eV too low.", "This method gives each carrier all of its band edge's move from r²SCAN to HSE06, or none of it, though a carrier may really take a part. Carriers that several atoms near the defect share are given none, which may leave the calculated state too low at a charge of +3, +2 and +1. So the energy at a charge of +3 or +2 turns on that, and isn't settled.", "These numbers aren't settled, and are only for information. With the Fermi level at the valence-band top, the formation energy came out at 3.53 eV at a charge of +3 and 2.55 eV at +2.", "At a charge of −2, where it isn't stable, the last carriers may be the band's own, which only so small a cell holds near the defect. The level (0/−1) lies inside r²SCAN's own conduction band, and would leave the gap if it moved with that edge to HSE06's. Each charge's spin was chosen at a k-point that splits degenerate levels, and in PBEsol unless another came close there or a triplet was run as above, so a higher one may be the true one. Only the nearest neighbours are listed, so longer bonds may be left out. HSE06 often makes so wide a gap too narrow, by a few tenths of an eV or, in the widest, by over 2 eV, so levels may lie further from one edge or both than is given, and one just inside the true gap may be missed. The edges' error also passes into the formation energies of charged states, and of those with a shallow or localised carrier."], "on_the_method": {"known_error": "This sort of defect wasn't checked systematically, but donors' levels deeper than 0.1 eV were 0.4 eV from measured ones on average, and anion vacancies' 0.6 eV; formation energies were 0.5 eV off for Schottky and Frenkel pairs, nearly all in halides, and a like calculation of neutral oxygen vacancies was 0.8 eV off."}}, "run_times": {"this_property": ["Our DFT code, r²SCAN single point, 2 runs (8 atoms): 7 s (54 k-points) and 8 s (256 k-points) on 4 vCPUs (AMD EPYC).", "Our DFT code, r²SCAN single point with band energies, 3 runs (8 atoms, 54 k-points): from 7 s (bands at 6 k-points) to 11 s (bands at 4 k-points) on 4 vCPUs, summing to 26 s.", "Our DFT code, HSE06 single point with band energies (8 atoms, 54 k-points, bands at 2 k-points): 42 s on 16 vCPUs (AMD EPYC).", "Our DFT code, r²SCAN single point with band energies (8 atoms, 5×5×5 k-mesh, bands at 4 k-points): 6 s on 4 vCPUs (AMD EPYC).", "Our DFT code, r²SCAN DFPT Γ-point phonons, permittivity and Born charges with their ground state (8 atoms, 5×5×5 k-mesh, further k-points of its own for the field's response): 24 s on 16 vCPUs (AMD EPYC).", "pydefect, finite-size charge corrections, 28 runs: 2 to 3 s each on 4 vCPUs, summing to 68 s.", "Our DFT code, r²SCAN+rVV10 relaxation of a supercell's atoms, to compare its spins, 4 runs (48 atoms, 1 k-point): from 40 s (1 step) to 2.3 min (spin-polarised, 3 steps) on 4 vCPUs (Intel Xeon), summing to 6.0 min.", "Its runs, timed or not, include those on the perfect crystal, and any on an element, but not those behind its hull of competing phases."]}}